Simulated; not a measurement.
{"formula": "CuBr", "space_group": "Fm-3m", "property": "band gap", "method": {"name": "HSE06, without phonons or spin–orbit coupling, but for the values that name the coupling", "program": "dft", "known_error": "In our tests on 80 compounds of Cu or Ag, HSE06 missed the measured gap by 0.35 eV on average, and was usually too narrow."}, "notes": ["The remaining notes are on the crystal's structure and ground state.", "Another structure of this formula, one from Alexandria in space group I4/m, lies 193 meV per atom below the crystal.", "r²SCAN binds monovalent Cu in halides too weakly against divalent Cu and the metal, by 0.3 to 0.5 eV for each Cu atom in our tests against measurement. So it makes the real CuCl, CuBr and CuI unstable, and halides with less Cu too stable."], "caution": "The crystal's structure or ground state is in some doubt; see the notes after the results.", "values": {"band_gap_eV": 1.99, "gap_type": "indirect", "valence_top_at": "L", "conduction_bottom_at": "Γ", "least_direct_gap_eV": 3.71, "least_direct_gap_at": "X", "band_gap_with_spin_orbit_eV": 1.96}, "measured": ["Measured on CuBr (zinc blende, F-43m): band gap 3.05 eV (298 K).", "Measured on CuBr (γ, F-43m): band gap 2.91 eV (298 K, direct).", "Measured on CuBr (F-43m): band gap 3.08 eV (direct).", "Measured on CuBr (F-43m): band gap 2.94 eV (298 K).", "Measured on CuBr (γ, cubic, F-43m): band gap 3.08 eV (direct, at low temperature)."], "structure": {"cell": {"a": 5.353}, "sites": [["Cu", "4a", 0, 0, 0], ["Br", "4b", 0.5, 0.5, 0.5]], "relaxed_in": "r²SCAN", "starting_structure": "a calculated one from the Materials Project"}, "ground_state": {"method": "r²SCAN", "program": "dft", "energy_above_hull_meV_per_atom": 199, "band_gap_eV": 0.63, "magnetic_order": "none"}, "notes_on_the_results": {"notes": ["The gap with spin–orbit coupling is HSE06's, less the 0.03 eV that the coupling takes from the gap in r²SCAN on this structure.", "The remaining notes are on the crystal's structure and ground state.", "Another structure of this formula, a measured one (COD 9013929) in space group F-43m, lies 151 meV per atom below the crystal."]}, "run_times": {"this_property": ["HSE06 single point with band energies (2 atoms, 7×7×7 k-mesh, bands at 2 k-points): 6 s on 16 vCPUs (Intel Xeon).", "r²SCAN+SOC single point with band energies (2 atoms, 7×7×7 k-mesh, with a search for the band edges over many further k-points): 5 s on 4 vCPUs (AMD EPYC).", "Together these used 1.9 vCPU-minutes.", "Of these, the runs added for a study of the band edges with spin–orbit coupling (methods run: r²SCAN+SOC) used 20 vCPU-seconds.", "A calculation may also rest on runs that weren't added for it."]}}